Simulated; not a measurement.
{"material": "amorphous SiO₂/largely crystalline HfO₂ with an oxide layer of 50% B and 50% V", "family": "dipole layers between amorphous silica and largely crystalline hafnia", "design": {"dopant": "B", "codopant": "V", "share": 50}, "added_cations_1e14_per_cm2": {"B": 3.63, "V": 3.63}, "method": "Learned potentials made this structure. NEP89 quenched the two films, and PET-MAD relaxed them, and then, with every mass set to 25 u, melted the middle of the stack at 5000 K, held it at 3200 K for 4.5 ps, cooled it to 1400 K in 9 ps and then to 100 K, and relaxed it. r²SCAN at 500 eV (PAW, Γ point, dipole correction) then relaxed it for up to 12 steps, towards 0.12 eV/Å. Atoms tagged 0 stayed where the potentials put them, and those tagged 2 moved as one body. The undoped stacks' and crystalline oxides' values were calculated beforehand in the DFT code, with the same PAW files. A threshold shift is the vacuum step of a blank, which is the same stack with a layer of HfO₂, less this stack's.", "check_against_measurements": "This method missed its check: for six elements, differences between mean shifts were 0.32 V off, where 0.25 was allowed and predicting no change gives 0.44. That supports a large change's direction, and not its size. The other quantities are unchecked. No measured shift was compared for B. No measured shift was compared for V.", "limits": "There is no silicon channel, gate metal or fixed charge, and the layer was put at the interface by hand. The potentials have no explicit long-range electrostatics. PET-MAD's energies favour large dipoles more than r²SCAN's do, so it probably exaggerates differences between layers. The slab's free faces can set its gap. The melt's height is fixed by an assumed volume for each oxide, which the added thickness mostly repeats.", "note": "This is one small glass. Its step scatters from glass to glass by 0.6 to 1.2 V, depending on the layer, so only the mean of many is a prediction. A state's shares are as the DFT code divides it among the atoms, and another division would give other shares.", "zero_of_the_shifts": "The blank only adds HfO₂ to HfO₂, which should shift nothing, yet its vacuum step lies 0.26 ± 0.05 V from that of the stack with no layer, for an unknown cause. So the zero of these shifts is unsure by about that much, and those from the blank were mostly more negative than the measured ones. This layer's mean shift is negative from the blank and positive from the stack with no layer, so the calculation doesn't show which way it moves a threshold.", "threshold_shift_of_all_cells_V": {"mean": -0.164, "standard_error": 0.074, "cells": 119, "mean_from_the_stack_with_no_layer": 0.111}, "r2SCAN": {"vacuum_step_hafnia_less_silica_eV": -1.732, "slab_gap_eV": 2.061, "highest_filled_state_shares": {"O": 0.94, "Si": 0.01, "Hf": 0.02, "V": 0.02, "B": 0.0}, "lowest_empty_state_shares": {"O": 0.21, "Si": 0.0, "Hf": 0.03, "V": 0.75, "B": 0.0}, "threshold_shift_V": 0.816, "largest_force_left_eV_per_angstrom": 0.058, "dopants": {"B": {"effective_coordination_number": 2.97, "oxygen_bond_angstrom": 1.369, "share_of_its_oxygens_on_Si": 0.17, "share_of_its_oxygens_on_Hf": 0.5}, "V": {"effective_coordination_number": 4.05, "oxygen_bond_angstrom": 1.752, "share_of_its_oxygens_on_Si": 0.0, "share_of_its_oxygens_on_Hf": 0.74}}, "Si_O_Si_bridges": 46, "oxygens_on_one_Si": 4, "O_O_bonds": 0}, "structure_from_the_learned_potentials": {"cell_angstrom": [10.5, 10.5, 30.0], "elements": "O O O O O O O O O O Si O O Si O Si O Si Si Si O O Si O Si Si O O O O O O O O O Si Si Si Si O O O O Si Si Si Si O O O O O O Si O Si Si Si O Si Si O O O Si O O O O O O O O O Hf O O Hf O O O O Hf Hf O Hf Hf O O O O O O O Hf Hf Hf O O O Hf O O O O Hf O O O O O Hf Hf O O O O Hf O O O Hf Hf O O Hf Hf O O O Hf O Hf O O Hf Hf O Hf O Hf O O O V O O O O O V V O O B O O B O O O V O O B O B O", "tags": "111111010110011001101100110001111110100000001100101011010100010101000000212212122222111121121111122112211112221212222211212122112222211111212211111111111111111111111111", "positions_angstrom": [[1.904, 5.279, 12.248], [0.234, 7.928, 16.278], [9.284, 10.127, 11.021], [1.237, 0.479, 10.363], [10.062, 4.721, 11.173], [0.053, 4.181, 13.763], [4.453, 9.65, 7.085], [10.318, 0.515, 13.239], [8.537, 1.467, 6.637], [8.689, 6.8, 11.412], [3.533, 5.313, 12.187], [7.376, 3.233, 5.324], [0.946, 4.693, 7.326], [3.682, 2.188, 12.645], [5.823, 0.035, 10.867], [6.876, 3.673, 9.247], [5.668, 2.308, 6.849], [5.957, 0.136, 12.482], [1.73, 2.016, 10.557], [7.638, 4.477, 6.365], [7.552, 4.697, 10.296], [6.964, 2.125, 9.746], [7.037, 1.801, 6.109], [3.736, 7.984, 9.144], [1.095, 0.954, 14.187], [10.352, 10.286, 9.849], [4.227, 7.091, 6.738], [0.634, 2.072, 6.917], [2.06, 8.692, 7.219], [8.885, 8.77, 13.165], [3.944, 3.823, 12.78], [3.951, 5.654, 10.622], [7.531, 0.421, 12.856], [0.943, 2.747, 11.77], [9.088, 6.553, 14.26], [10.15, 5.696, 7.349], [8.403, 7.241, 12.98], [1.544, 3.213, 7.655], [5.978, 0.838, 9.496], [6.539, 0.26, 5.732], [0.088, 8.867, 9.051], [5.784, 6.479, 8.714], [7.687, 3.846, 7.863], [4.573, 2.698, 7.975], [5.43, 7.644, 12.636], [4.721, 6.897, 9.876], [0.469, 8.68, 7.469], [9.09, 5.178, 6.224], [5.544, 7.658, 11.022], [5.279, 3.87, 8.889], [5.345, 9.224, 13.07], [10.352, 9.984, 6.693], [3.258, 1.983, 11.086], [9.018, 10.263, 12.612], [9.738, 0.863, 8.824], [0.635, 4.257, 12.258], [5.798, 6.813, 7.107], [8.95, 5.554, 10.385], [4.536, 1.378, 8.931], [9.944, 0.983, 7.223], [3.575, 8.362, 7.555], [6.801, 7.064, 13.249], [6.461, 5.6, 6.278], [2.506, 1.463, 13.525], [6.073, 9.755, 6.948], [5.063, 1.403, 12.974], [9.519, 5.755, 8.842], [6.605, 8.215, 6.796], [3.15, 3.108, 7.314], [6.627, 10.364, 8.364], [1.504, 2.949, 9.243], [10.481, 7.232, 6.952], [4.674, 1.373, 22.859], [2.911, 5.275, 20.98], [1.172, 8.094, 24.248], [1.169, 9.348, 22.665], [7.068, 2.308, 20.089], [6.42, 5.51, 23.148], [6.44, 7.928, 20.793], [1.174, 6.622, 22.861], [6.42, 4.135, 24.618], [8.168, 9.35, 22.666], [9.921, 5.511, 23.148], [4.673, 2.842, 24.25], [5.378, 9.321, 16.364], [2.928, 1.145, 19.218], [1.044, 9.109, 20.551], [10.391, 5.436, 20.761], [8.171, 6.625, 22.858], [9.725, 7.97, 20.786], [3.063, 3.792, 17.014], [1.174, 4.097, 22.669], [9.889, 10.414, 21.003], [2.929, 0.014, 20.916], [1.191, 3.769, 20.519], [1.389, 9.323, 16.936], [6.454, 1.587, 18.389], [2.923, 1.695, 24.676], [2.921, 4.136, 24.627], [9.085, 3.666, 18.564], [8.297, 3.766, 20.516], [9.916, 1.696, 24.676], [2.923, 6.946, 24.676], [8.188, 8.14, 18.869], [2.929, 8.042, 17.333], [8.999, 7.059, 16.185], [0.556, 2.212, 15.039], [6.421, 9.386, 24.624], [8.172, 1.378, 22.85], [4.671, 6.625, 22.857], [1.258, 10.215, 18.846], [9.919, 0.26, 23.149], [4.468, 4.013, 20.538], [6.42, 6.944, 24.675], [9.921, 6.946, 24.674], [4.677, 9.349, 22.663], [4.668, 4.098, 22.667], [2.921, 0.26, 23.148], [1.797, 4.915, 18.707], [10.006, 2.852, 20.88], [1.17, 1.373, 22.865], [4.815, 9.198, 20.617], [4.673, 8.094, 24.248], [6.241, 4.993, 20.956], [2.922, 9.387, 24.617], [8.171, 2.844, 24.245], [2.94, 6.75, 19.129], [4.815, 7.99, 18.873], [8.171, 4.102, 22.663], [6.426, 1.693, 24.673], [8.17, 8.095, 24.249], [9.92, 4.138, 24.62], [6.424, 0.258, 23.148], [4.872, 0.041, 18.97], [2.984, 8.036, 20.65], [6.378, 6.511, 19.354], [8.143, 9.418, 20.576], [8.19, 5.763, 19.843], [1.171, 2.846, 24.253], [7.644, 10.324, 18.565], [2.922, 5.508, 23.153], [9.916, 9.387, 24.621], [9.916, 3.897, 16.047], [8.217, 8.897, 16.612], [8.48, 3.576, 17.021], [4.214, 6.58, 13.011], [5.254, 2.159, 16.501], [7.746, 5.034, 16.038], [4.537, 2.614, 18.915], [5.335, 4.998, 16.105], [9.798, 6.615, 19.559], [4.871, 3.622, 17.128], [6.421, 10.447, 21.093], [1.378, 10.275, 15.232], [6.548, 5.534, 16.5], [4.581, 5.427, 19.009], [1.599, 2.63, 18.55], [2.124, 3.787, 17.997], [9.738, 6.187, 17.912], [6.701, 6.614, 17.304], [3.167, 0.117, 17.264], [4.326, 9.304, 17.527], [7.943, 1.993, 16.87], [0.998, 7.508, 19.192], [7.993, 9.142, 17.897], [2.872, 2.639, 20.772], [0.013, 3.431, 14.897], [6.537, 3.768, 17.979]]}, "structure_after_r2SCAN": {"cell_angstrom": [10.5, 10.5, 30.0], "elements": "O O O O O O O O O O Si O O Si O Si O Si Si Si O O Si O Si Si O O O O O O O O O Si Si Si Si O O O O Si Si Si Si O O O O O O Si O Si Si Si O Si Si O O O Si O O O O O O O O O Hf O O Hf O O O O Hf Hf O Hf Hf O O O O O O O Hf Hf Hf O O O Hf O O O O Hf O O O O O Hf Hf O O O O Hf O O O Hf Hf O O Hf Hf O O O Hf O Hf O O Hf Hf O Hf O Hf O O O V O O O O O V V O O B O O B O O O V O O B O B O", "tags": "111111010110011001101100110001111110100000001100101011010100010101000000212212122222111121121111122112211112221212222211212122112222211111212211111111111111111111111111", "positions_angstrom": [[1.918, 5.291, 12.251], [-0.214, 8.116, 16.288], [9.25, 10.105, 10.986], [1.225, 0.475, 10.377], [10.06, 4.772, 11.21], [0.113, 4.129, 13.762], [4.453, 9.65, 7.085], [10.27, 0.59, 13.15], [8.537, 1.467, 6.637], [8.653, 6.833, 11.355], [3.544, 5.323, 12.175], [7.376, 3.233, 5.324], [0.946, 4.693, 7.326], [3.696, 2.198, 12.601], [5.813, 0.025, 10.857], [6.876, 3.673, 9.247], [5.668, 2.308, 6.849], [5.939, 0.134, 12.467], [1.729, 2.012, 10.543], [7.638, 4.477, 6.365], [7.563, 4.683, 10.302], [6.962, 2.125, 9.749], [7.037, 1.801, 6.109], [3.736, 7.984, 9.144], [1.096, 0.923, 14.067], [10.345, 10.282, 9.843], [4.227, 7.091, 6.738], [0.634, 2.072, 6.917], [2.06, 8.692, 7.219], [8.942, 8.765, 13.142], [3.957, 3.828, 12.748], [3.95, 5.663, 10.615], [7.512, 0.386, 12.846], [0.945, 2.764, 11.741], [9.059, 6.505, 14.186], [10.15, 5.696, 7.349], [8.406, 7.256, 12.923], [1.544, 3.213, 7.655], [5.978, 0.838, 9.496], [6.539, 0.26, 5.732], [0.088, 8.867, 9.051], [5.784, 6.479, 8.714], [7.687, 3.846, 7.863], [4.573, 2.698, 7.975], [5.418, 7.664, 12.625], [4.723, 6.903, 9.87], [0.469, 8.68, 7.469], [9.09, 5.178, 6.224], [5.553, 7.657, 11.017], [5.279, 3.87, 8.889], [5.296, 9.239, 13.051], [10.352, 9.984, 6.693], [3.264, 1.995, 11.049], [8.999, 10.26, 12.573], [9.738, 0.863, 8.824], [0.654, 4.267, 12.248], [5.798, 6.813, 7.107], [8.946, 5.558, 10.374], [4.536, 1.378, 8.931], [9.944, 0.983, 7.223], [3.575, 8.362, 7.555], [6.806, 7.131, 13.25], [6.461, 5.6, 6.278], [2.516, 1.456, 13.459], [6.073, 9.755, 6.948], [5.077, 1.424, 12.946], [9.519, 5.755, 8.842], [6.605, 8.215, 6.796], [3.15, 3.108, 7.314], [6.627, 10.364, 8.364], [1.504, 2.949, 9.243], [10.481, 7.232, 6.952], [4.475, 1.347, 22.613], [2.72, 5.248, 20.733], [0.973, 8.068, 24.002], [0.97, 9.322, 22.419], [6.751, 2.343, 19.884], [6.222, 5.483, 22.902], [6.251, 7.902, 20.537], [0.975, 6.596, 22.614], [6.221, 4.108, 24.372], [7.969, 9.324, 22.419], [9.722, 5.485, 22.902], [4.474, 2.816, 24.004], [5.105, 9.28, 16.096], [2.709, 1.118, 18.991], [0.835, 9.075, 20.319], [10.212, 5.412, 20.524], [7.972, 6.599, 22.612], [9.5, 7.936, 20.527], [2.824, 3.746, 16.764], [0.976, 4.07, 22.422], [9.688, 10.379, 20.759], [2.734, -0.014, 20.686], [0.988, 3.736, 20.283], [1.175, 9.322, 16.742], [6.212, 1.564, 18.176], [2.724, 1.669, 24.43], [2.722, 4.11, 24.38], [8.781, 3.607, 18.339], [8.071, 3.74, 20.283], [9.718, 1.67, 24.429], [2.724, 6.92, 24.43], [7.971, 8.104, 18.572], [2.689, 8.016, 17.114], [8.666, 7.054, 16.055], [0.612, 2.134, 15.026], [6.222, 9.36, 24.378], [7.973, 1.352, 22.604], [4.473, 6.598, 22.611], [1.054, 10.209, 18.642], [9.72, 0.234, 22.903], [4.282, 3.978, 20.283], [6.221, 6.917, 24.429], [9.722, 6.92, 24.428], [4.478, 9.323, 22.417], [4.47, 4.071, 22.421], [2.722, 0.234, 22.902], [1.584, 4.896, 18.464], [9.79, 2.835, 20.632], [0.972, 1.346, 22.619], [4.626, 9.175, 20.368], [4.474, 8.068, 24.002], [6.032, 4.996, 20.717], [2.723, 9.361, 24.371], [7.972, 2.818, 23.998], [2.746, 6.715, 18.889], [4.636, 7.974, 18.603], [7.972, 4.076, 22.416], [6.227, 1.667, 24.427], [7.972, 8.068, 24.003], [9.721, 4.111, 24.374], [6.225, 0.231, 22.902], [4.667, 0.027, 18.737], [2.798, 8.014, 20.39], [6.195, 6.483, 19.104], [7.942, 9.383, 20.317], [7.999, 5.74, 19.633], [0.972, 2.82, 24.006], [7.411, 10.303, 18.347], [2.723, 5.482, 22.907], [9.717, 9.361, 24.374], [9.762, 3.727, 15.919], [7.769, 8.881, 16.333], [8.262, 3.474, 16.768], [4.225, 6.583, 13.008], [5.002, 2.101, 16.222], [7.544, 4.889, 15.769], [4.295, 2.584, 18.641], [5.129, 4.923, 15.827], [9.626, 6.569, 19.314], [4.627, 3.555, 16.852], [6.226, 10.422, 20.847], [1.338, 10.133, 14.979], [6.351, 5.404, 16.234], [4.384, 5.405, 18.767], [1.378, 2.607, 18.333], [1.898, 3.759, 17.759], [9.529, 6.096, 17.682], [6.552, 6.494, 17.039], [2.975, 0.125, 17.055], [4.091, 9.277, 17.288], [7.675, 1.908, 16.634], [0.792, 7.458, 18.984], [7.702, 9.132, 17.629], [2.68, 2.619, 20.546], [0.012, 3.324, 14.842], [6.268, 3.716, 17.717]]}, "run_times": ["melt and quench of 2 cells with the learned potential PET-MAD, 64 runs (168 atoms): 3,073 to 8,856 s each on 4 vCPUs (AMD EPYC, Intel Xeon).", "r²SCAN relaxation, 128 runs (168 atoms): 133 to 904 s each on 16 vCPUs (AMD EPYC, Intel Xeon).", "HSE06 single point, 4 runs (168 atoms): 426 to 1,150 s each on 16 vCPUs (AMD EPYC, Intel Xeon)."]}